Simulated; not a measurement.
{"series": "Crystals in I4/mmm with 1 Ba, 2 Si and 2 X in the primitive cell: Hall coefficients", "what_changes": "the element X, and at times its site or the structure's type", "about": "These values are gathered from the members' own records, and the series may have further members that aren't given here. A pair of members is compared in the methods that have both. The methods disagree on it if two put it in opposite orders, each by more than any stated margin, and it's otherwise too close to tell if one is within that margin. Signs are counted likewise. A percentage is null where the mean size is within the margin. Agreement between methods doesn't show that they're right.", "quantities": [{"quantity": "the mean weak-field Hall coefficient at 295 K, for equal mean free paths, in 1e-10 m³/C", "methods_and_checks": ["Plane-wave PAW DFT, on perfect crystals at zero pressure, some of which may really be disordered, or stable only at another pressure or temperature. The main method is r²SCAN. Every method takes the main one's 0 K lattice. The transport is semiclassical, and the scattering isn't calculated: all states are assumed to have equal paths. The mean is a third of the Hall tensor's trace, and is negative for electrons. Our Hall coefficients missed their lab check, which was fixed beforehand for equal paths. In 15 nonmagnetic compounds at room temperature, two of them silicides and none an aluminide, the main method's differed from the measured ones by a median 59%, with one sign wrong, and 5 of 14 elements' signs were wrong too. For equal times the compounds' differed by 57%, with no sign wrong. With the phonons' own scattering they differed by 39%, with no sign wrong, in the 14 that gave a value. Most of the measurements are of films or were read off figures, and three doubtful ones were left out. Other studies of three of our worst misses, which we looked for only afterwards, differ from those used by up to tenfold and lie nearer to ours, so these figures may overstate our errors up to twofold."], "members": [{"member": "BaMg2Si2 (I4/mmm)", "note": "In r²SCAN its bands' parts of the mean Hall coefficient for equal paths nearly cancel, so unequal scattering could change even its sign.", "r²SCAN": 8.79, "PBEsol": -5.16, "LAK": 31.1, "HSE06": 19.6, "r²SCAN with spin–orbit coupling": 8.59}, {"member": "BaAl2Si2 (I4/mmm)", "note": "For a field along at least one axis, the Hall coefficient's sign depends on the scattering.", "r²SCAN": 10.4, "PBEsol": 8.19, "LAK": 11.6, "HSE06": 11.2, "r²SCAN with spin–orbit coupling": 9.13}, {"member": "BaZn2Si2 (I4/mmm)", "note": "For a field along at least one axis, the Hall coefficient's sign depends on the scattering.", "r²SCAN": 6.15, "PBEsol": 5.91, "LAK": 5.99, "HSE06": 6.49, "r²SCAN with spin–orbit coupling": 6.27}], "agreement": {"margin": 0.05, "all methods": {"on_each_member's_sign": {"agree": 2, "disagree": 1}, "on_each_pair's_order": {"agree": 1, "disagree": 2}}, "PBEsol against r²SCAN": {"on_each_member's_sign": {"agree": 2, "disagree": 1}, "on_each_pair's_order": {"agree": 2, "disagree": 1}, "mean_difference": -5.47, "mean_absolute_difference_as_percent_of_the_mean_size": 64.7, "mean_absolute_difference_in_changes_between_members_as_percent_of_their_mean_size": 322.6}, "LAK against r²SCAN": {"on_each_member's_sign": {"agree": 3, "disagree": 0}, "on_each_pair's_order": {"agree": 2, "disagree": 1}, "mean_difference": 7.78, "mean_absolute_difference_as_percent_of_the_mean_size": 93.4, "mean_absolute_difference_in_changes_between_members_as_percent_of_their_mean_size": 528.7}, "HSE06 against r²SCAN": {"on_each_member's_sign": {"agree": 3, "disagree": 0}, "on_each_pair's_order": {"agree": 2, "disagree": 1}, "mean_difference": 3.98, "mean_absolute_difference_as_percent_of_the_mean_size": 47.2, "mean_absolute_difference_in_changes_between_members_as_percent_of_their_mean_size": 246.4}, "r²SCAN with spin–orbit coupling against r²SCAN": {"on_each_member's_sign": {"agree": 3, "disagree": 0}, "on_each_pair's_order": {"agree": 3, "disagree": 0}, "mean_difference": -0.45, "mean_absolute_difference_as_percent_of_the_mean_size": 6.3, "mean_absolute_difference_in_changes_between_members_as_percent_of_their_mean_size": 32.7}}}, {"quantity": "the mean weak-field Hall coefficient at 295 K, for equal relaxation times, in 1e-10 m³/C", "methods_and_checks": ["Plane-wave PAW DFT, on perfect crystals at zero pressure, some of which may really be disordered, or stable only at another pressure or temperature. The main method is r²SCAN. Every method takes the main one's 0 K lattice. The transport is semiclassical, and the scattering isn't calculated: all states are assumed to have equal times. The mean is a third of the Hall tensor's trace, and is negative for electrons. Our Hall coefficients missed their lab check, which was fixed beforehand for equal paths. In 15 nonmagnetic compounds at room temperature, two of them silicides and none an aluminide, the main method's differed from the measured ones by a median 59%, with one sign wrong, and 5 of 14 elements' signs were wrong too. For equal times the compounds' differed by 57%, with no sign wrong. With the phonons' own scattering they differed by 39%, with no sign wrong, in the 14 that gave a value. Most of the measurements are of films or were read off figures, and three doubtful ones were left out. Other studies of three of our worst misses, which we looked for only afterwards, differ from those used by up to tenfold and lie nearer to ours, so these figures may overstate our errors up to twofold."], "members": [{"member": "BaMg2Si2 (I4/mmm)", "note": "In r²SCAN its bands' parts of the mean Hall coefficient for equal paths nearly cancel, so unequal scattering could change even its sign.", "r²SCAN": 17.6, "PBEsol": 5.74, "LAK": 25.1, "HSE06": 23.9, "r²SCAN with spin–orbit coupling": 17.6}, {"member": "BaAl2Si2 (I4/mmm)", "note": "For a field along at least one axis, the Hall coefficient's sign depends on the scattering.", "r²SCAN": 2.2, "PBEsol": 1.17, "LAK": 4.51, "HSE06": 3.62, "r²SCAN with spin–orbit coupling": 1.69}, {"member": "BaZn2Si2 (I4/mmm)", "note": "For a field along at least one axis, the Hall coefficient's sign depends on the scattering.", "r²SCAN": 3.33, "PBEsol": 2.81, "LAK": 3.31, "HSE06": 3.6, "r²SCAN with spin–orbit coupling": 3.27}], "agreement": {"margin": 0.05, "all methods": {"on_each_member's_sign": {"agree": 3, "disagree": 0}, "on_each_pair's_order": {"agree": 2, "disagree": 1}}, "PBEsol against r²SCAN": {"on_each_member's_sign": {"agree": 3, "disagree": 0}, "on_each_pair's_order": {"agree": 3, "disagree": 0}, "mean_difference": -4.47, "mean_absolute_difference_as_percent_of_the_mean_size": 58.0, "mean_absolute_difference_in_changes_between_members_as_percent_of_their_mean_size": 73.6}, "LAK against r²SCAN": {"on_each_member's_sign": {"agree": 3, "disagree": 0}, "on_each_pair's_order": {"agree": 2, "disagree": 1}, "mean_difference": 3.26, "mean_absolute_difference_as_percent_of_the_mean_size": 42.5, "mean_absolute_difference_in_changes_between_members_as_percent_of_their_mean_size": 48.8}, "HSE06 against r²SCAN": {"on_each_member's_sign": {"agree": 3, "disagree": 0}, "on_each_pair's_order": {"agree": 2, "disagree": 0, "too_close_to_tell": 1}, "mean_difference": 2.66, "mean_absolute_difference_as_percent_of_the_mean_size": 34.5, "mean_absolute_difference_in_changes_between_members_as_percent_of_their_mean_size": 39.2}, "r²SCAN with spin–orbit coupling against r²SCAN": {"on_each_member's_sign": {"agree": 3, "disagree": 0}, "on_each_pair's_order": {"agree": 3, "disagree": 0}, "mean_difference": -0.19, "mean_absolute_difference_as_percent_of_the_mean_size": 2.5, "mean_absolute_difference_in_changes_between_members_as_percent_of_their_mean_size": 3.3}}}, {"quantity": "the transverse magnetoresistance at 295 K, in 10 T and for a path of 10 nm, in %", "methods_and_checks": ["Plane-wave PAW DFT, on perfect crystals at zero pressure, some of which may really be disordered, or stable only at another pressure or temperature. The main method is r²SCAN. Every method takes the main one's 0 K lattice. The transport is semiclassical, and the scattering isn't calculated: all states are assumed to have equal paths. It's a mean over three axes at right angles, and has no lab check."], "members": [{"member": "BaMg2Si2 (I4/mmm)", "r²SCAN": 3.3, "PBEsol": 3.3, "LAK": 3.4, "HSE06": 3.4, "r²SCAN with spin–orbit coupling": 3.2}, {"member": "BaAl2Si2 (I4/mmm)", "r²SCAN": 2.1, "PBEsol": 2.4, "LAK": 1.4, "HSE06": 1.5, "r²SCAN with spin–orbit coupling": 1.9}, {"member": "BaZn2Si2 (I4/mmm)", "r²SCAN": 3.6, "PBEsol": 3.8, "LAK": 3.6, "HSE06": 3.7, "r²SCAN with spin–orbit coupling": 3.5}], "agreement": {"margin": 0.01, "all methods": {"on_each_member's_sign": {"agree": 3, "disagree": 0}, "on_each_pair's_order": {"agree": 3, "disagree": 0}}, "PBEsol against r²SCAN": {"on_each_member's_sign": {"agree": 3, "disagree": 0}, "on_each_pair's_order": {"agree": 3, "disagree": 0}, "mean_difference": 0.167, "mean_absolute_difference_as_percent_of_the_mean_size": 5.6, "mean_absolute_difference_in_changes_between_members_as_percent_of_their_mean_size": 20.0}, "LAK against r²SCAN": {"on_each_member's_sign": {"agree": 3, "disagree": 0}, "on_each_pair's_order": {"agree": 3, "disagree": 0}, "mean_difference": -0.2, "mean_absolute_difference_as_percent_of_the_mean_size": 8.9, "mean_absolute_difference_in_changes_between_members_as_percent_of_their_mean_size": 53.3}, "HSE06 against r²SCAN": {"on_each_member's_sign": {"agree": 3, "disagree": 0}, "on_each_pair's_order": {"agree": 3, "disagree": 0}, "mean_difference": -0.133, "mean_absolute_difference_as_percent_of_the_mean_size": 8.9, "mean_absolute_difference_in_changes_between_members_as_percent_of_their_mean_size": 46.7}, "r²SCAN with spin–orbit coupling against r²SCAN": {"on_each_member's_sign": {"agree": 3, "disagree": 0}, "on_each_pair's_order": {"agree": 3, "disagree": 0}, "mean_difference": -0.133, "mean_absolute_difference_as_percent_of_the_mean_size": 4.4, "mean_absolute_difference_in_changes_between_members_as_percent_of_their_mean_size": 6.7}}}]}